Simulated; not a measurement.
{"material": "amorphous SiO₂/largely crystalline HfO₂ with an oxide layer of Sm", "family": "dipole layers between amorphous silica and largely crystalline hafnia", "design": {"dopant": "Sm", "codopant": null, "share": 50}, "added_cations_1e14_per_cm2": {"Sm": 7.26}, "method": "Learned potentials made this structure. NEP89 quenched the two films, and PET-MAD relaxed them, and then, with every mass set to 25 u, melted the middle of the stack at 5000 K, held it at 3200 K for 4.5 ps, cooled it to 1400 K in 9 ps and then to 100 K, and relaxed it. r²SCAN in our DFT code at 500 eV (PAW, Γ point, dipole correction) then relaxed it for up to 12 steps, towards 0.12 eV/Å. Atoms tagged 0 stayed where the potentials put them, and those tagged 2 moved as one body. The undoped stacks' and crystalline oxides' values were calculated beforehand in our DFT code, with the same PAW files. A threshold shift is the vacuum step of a blank, which is the same stack with a layer of HfO₂, less this stack's. The learned potential is poor for open 4f shells, so it melted Y in place of Sm, and only the DFT relaxation tells the two apart. There Sm is trivalent, with its 4f electrons held in the core, so their levels are left out of the gap.", "check_against_measurements": "This method missed its check: for six elements, differences between mean shifts were 0.32 V off, where 0.25 was allowed and predicting no change gives 0.44. That supports a large change's direction, and not its size. The other quantities are unchecked. No measured shift was compared for Sm.", "limits": "There is no silicon channel, gate metal or fixed charge, and the layer was put at the interface by hand. The potentials have no explicit long-range electrostatics. PET-MAD's energies favour large dipoles more than r²SCAN's do, so it probably exaggerates differences between layers. The slab's free faces can set its gap. The melt's height is fixed by an assumed volume for each oxide, which the added thickness mostly repeats.", "note": "This is one small glass. Its step scatters from glass to glass by 0.6 to 1.2 V, depending on the layer, so only the mean of many is a prediction. A state's shares are as our DFT code divides it among the atoms, and another division would give other shares.", "caution": "Some of these results are doubtful; see the notes after them.", "zero_of_the_shifts": "The blank only adds HfO₂ to HfO₂, which should shift nothing, yet its vacuum step lies 0.26 ± 0.05 V from that of the stack with no layer, for an unknown cause. So the zero of these shifts is unsure by about that much, and those from the blank were mostly more negative than the measured ones.", "threshold_shift_of_all_cells_V": {"mean": -0.612, "standard_error": 0.08, "cells": 127, "mean_from_the_stack_with_no_layer": -0.344}, "r2SCAN": {"vacuum_step_hafnia_less_silica_eV": -1.691, "slab_gap_eV": 3.85, "highest_filled_state_shares": {"O": 0.92, "Si": 0.01, "Hf": 0.0, "Sm": 0.07}, "lowest_empty_state_shares": {"O": 0.4, "Si": 0.0, "Hf": 0.6, "Sm": 0.0}, "threshold_shift_V": 0.142, "largest_force_left_eV_per_angstrom": 0.375, "dopants": {"Sm": {"effective_coordination_number": 5.1, "oxygen_bond_angstrom": 2.316, "share_of_its_oxygens_on_Si": 0.52, "share_of_its_oxygens_on_Hf": 0.55}}, "Si_O_Si_bridges": 40, "oxygens_on_one_Si": 16, "O_O_bonds": 0}, "structure_from_the_learned_potentials": {"cell_angstrom": [10.5, 10.5, 29.0], "elements": "O O Si O O O O O O O Si O O O Si Si O O Si Si O O Si Si O O Si O Si Si O Si Si Si Si Si O Si Si O Si O Si O O O O O Si O O O O O O Si O O O O O O O Si O O Si O O O O O Hf O O Hf O O O O O Hf Hf Hf O Hf O O O O Hf O O O Hf O O Hf Hf O O O O O O O Hf O O O Hf Hf Hf O O O O O O O O Hf O O O Hf Hf Hf O Hf O Hf O O Hf O O O O Hf Hf Hf O O Sm O O O O O O O Sm O Sm Sm O O Sm O Sm Sm O Sm", "tags": "01011101001011010000100101111100011100000000010100001111011111011111100021121221221111222221221111221121121221112112212122112112122221121122122111111111111111111111", "positions_angstrom": [[8.918, 8.432, 8.22], [3.087, 0.184, 12.121], [9.775, 1.052, 6.986], [8.04, 10.211, 10.013], [9.746, 8.213, 10.915], [5.583, 0.232, 10.906], [4.837, 8.443, 7.818], [0.247, 5.704, 11.296], [6.283, 1.078, 8.434], [0.777, 1.049, 6.399], [4.202, 8.825, 16.431], [5.702, 6.305, 5.39], [0.749, 0.708, 10.972], [4.768, 6.548, 9.81], [7.134, 6.383, 6.262], [1.847, 1.265, 12.043], [3.78, 4.45, 5.135], [2.109, 9.531, 5.274], [1.842, 8.138, 6.115], [5.511, 2.351, 7.788], [4.678, 10.377, 16.4], [2.535, 3.349, 7.088], [4.111, 5.93, 5.785], [7.772, 3.805, 10.134], [6.579, 3.515, 7.565], [1.253, 7.845, 12.819], [0.371, 1.696, 9.742], [4.544, 4.098, 11.211], [10.496, 7.174, 11.989], [8.517, 8.635, 9.793], [4.159, 5.885, 7.409], [8.142, 3.76, 7.287], [2.794, 3.078, 8.657], [0.013, 10.034, 16.539], [2.94, 4.197, 11.326], [10.075, 4.235, 11.639], [8.94, 2.442, 6.687], [2.239, 0.499, 5.972], [9.228, 8.556, 6.629], [8.087, 7.658, 5.86], [5.133, 6.892, 8.252], [8.111, 5.044, 6.262], [3.501, 2.99, 5.824], [4.367, 2.756, 8.857], [4.866, 2.257, 6.314], [10.408, 3.071, 10.499], [2.849, 6.98, 5.466], [6.548, 4.792, 9.94], [3.508, 9.333, 8.147], [3.264, 0.193, 7.253], [6.653, 6.576, 7.804], [2.259, 8.384, 7.684], [7.295, 7.776, 10.324], [2.724, 5.405, 12.362], [2.384, 2.762, 11.879], [4.228, 9.832, 11.205], [0.204, 7.961, 6.172], [2.451, 4.265, 9.743], [7.384, 2.244, 10.42], [5.762, 6.05, 12.297], [4.456, 8.536, 12.112], [1.118, 1.076, 13.474], [8.663, 4.085, 8.798], [6.812, 0.776, 9.964], [3.52, 9.647, 9.733], [8.473, 4.433, 11.445], [5.393, 5.418, 10.826], [1.8, 1.88, 9.022], [10.278, 3.768, 13.152], [9.102, 10.183, 6.377], [2.8, 1.732, 5.041], [9.939, 0.973, 8.606], [10.297, 8.068, 23.532], [1.498, 0.055, 20.308], [8.482, 5.23, 20.227], [6.796, 2.82, 23.534], [1.519, 5.244, 20.27], [1.549, 4.113, 23.906], [3.296, 1.344, 22.145], [5.073, 0.088, 20.367], [10.295, 9.319, 21.948], [3.296, 2.818, 23.532], [4.869, 1.464, 17.701], [10.49, 9.163, 19.907], [8.654, 10.122, 20.205], [8.555, 6.27, 18.383], [8.547, 1.674, 23.959], [3.296, 6.595, 22.147], [6.798, 6.594, 22.146], [8.545, 9.363, 23.906], [8.547, 5.482, 22.434], [3.305, 0.443, 18.522], [10.297, 6.597, 22.143], [1.545, 1.672, 23.957], [1.517, 1.379, 18.58], [6.715, 0.268, 18.171], [1.462, 2.707, 20.111], [10.141, 3.715, 19.817], [3.297, 8.069, 23.534], [5.046, 1.672, 23.958], [1.792, 8.016, 19.9], [2.69, 2.93, 17.908], [10.296, 1.346, 22.146], [7.083, 8.61, 14.153], [4.601, 2.875, 16.246], [5.047, 6.922, 23.958], [1.395, 6.471, 18.61], [6.796, 9.318, 21.95], [10.296, 4.069, 21.952], [4.456, 5.348, 15.39], [6.71, 9.491, 19.799], [8.303, 1.683, 17.717], [6.798, 8.067, 23.533], [1.674, 6.303, 16.623], [8.39, 2.771, 15.985], [5.042, 4.113, 23.907], [8.543, 4.114, 23.908], [8.327, 2.688, 19.69], [6.797, 1.345, 22.147], [10.226, 2.245, 18.183], [8.549, 6.922, 23.959], [5.046, 0.232, 22.434], [5.06, 8.17, 19.969], [4.847, 2.716, 19.573], [3.296, 4.069, 21.949], [3.217, 3.914, 19.812], [6.586, 3.825, 19.743], [1.545, 0.233, 22.431], [5.051, 5.192, 20.29], [5.046, 5.483, 22.434], [5.046, 9.363, 23.907], [8.545, 0.234, 22.433], [6.796, 4.068, 21.951], [3.365, 8.461, 15.07], [3.41, 9.347, 19.792], [1.544, 9.363, 23.905], [10.077, 7.554, 18.784], [1.29, 4.101, 15.409], [3.297, 9.317, 21.949], [10.297, 2.818, 23.534], [2.958, 4.458, 16.397], [1.546, 5.483, 22.434], [1.545, 6.922, 23.959], [6.747, 5.188, 18.083], [7.409, 7.486, 12.438], [6.58, 2.746, 17.83], [3.436, 8.364, 17.841], [0.457, 10.009, 18.112], [0.991, 0.708, 16.014], [3.292, 5.374, 18.324], [8.652, 6.566, 16.344], [0.195, 8.721, 15.596], [0.02, 6.328, 15.184], [8.932, 10.462, 16.585], [6.378, 4.072, 16.101], [1.766, 9.553, 14.088], [7.343, 7.878, 18.651], [5.523, 7.861, 16.547], [5.117, 6.729, 18.463], [9.434, 6.862, 13.22], [7.51, 8.642, 16.115], [3.951, 6.801, 13.419], [10.295, 5.047, 18.308], [0.003, 2.515, 14.852]]}, "structure_after_r2SCAN": {"cell_angstrom": [10.5, 10.5, 29.0], "elements": "O O Si O O O O O O O Si O O O Si Si O O Si Si O O Si Si O O Si O Si Si O Si Si Si Si Si O Si Si O Si O Si O O O O O Si O O O O O O Si O O O O O O O Si O O Si O O O O O Hf O O Hf O O O O O Hf Hf Hf O Hf O O O O Hf O O O Hf O O Hf Hf O O O O O O O Hf O O O Hf Hf Hf O O O O O O O O Hf O O O Hf Hf Hf O Hf O Hf O O Hf O O O O Hf Hf Hf O O Sm O O O O O O O Sm O Sm Sm O O Sm O Sm Sm O Sm", "tags": "01011101001011010000100101111100011100000000010100001111011111011111100021121221221111222221221111221121121221112112212122112112122221121122122111111111111111111111", "positions_angstrom": [[8.918, 8.432, 8.22], [3.067, 0.06, 12.106], [9.775, 1.052, 6.986], [8.025, 10.232, 10.028], [9.782, 8.312, 10.771], [5.575, 0.27, 10.909], [4.837, 8.443, 7.818], [0.035, 5.71, 11.108], [6.283, 1.078, 8.434], [0.777, 1.049, 6.399], [4.267, 8.973, 16.033], [5.702, 6.305, 5.39], [0.801, 0.601, 10.866], [4.757, 6.561, 9.812], [7.134, 6.383, 6.262], [1.866, 1.176, 11.955], [3.78, 4.45, 5.135], [2.109, 9.531, 5.274], [1.842, 8.138, 6.115], [5.511, 2.351, 7.788], [4.63, 10.546, 16.017], [2.535, 3.349, 7.088], [4.111, 5.93, 5.785], [7.724, 3.784, 10.103], [6.579, 3.515, 7.565], [1.056, 7.602, 12.771], [0.38, 1.67, 9.73], [4.484, 4.187, 11.266], [10.258, 7.155, 11.834], [8.506, 8.668, 9.748], [4.159, 5.885, 7.409], [8.142, 3.76, 7.287], [2.794, 3.078, 8.657], [-0.022, 10.132, 16.284], [2.879, 4.128, 11.302], [9.995, 4.247, 11.604], [8.94, 2.442, 6.687], [2.239, 0.499, 5.972], [9.228, 8.556, 6.629], [8.087, 7.658, 5.86], [5.133, 6.892, 8.252], [8.111, 5.044, 6.262], [3.501, 2.99, 5.824], [4.367, 2.756, 8.857], [4.866, 2.257, 6.314], [10.428, 3.003, 10.586], [2.849, 6.98, 5.466], [6.497, 4.766, 9.919], [3.508, 9.333, 8.147], [3.264, 0.193, 7.253], [6.653, 6.576, 7.804], [2.259, 8.384, 7.684], [7.264, 7.8, 10.204], [2.431, 5.205, 12.382], [2.507, 2.612, 11.762], [4.252, 9.833, 11.175], [0.204, 7.961, 6.172], [2.427, 4.26, 9.727], [7.348, 2.235, 10.408], [5.742, 6.073, 12.301], [4.656, 8.541, 12.026], [1.027, 1.056, 13.319], [8.663, 4.085, 8.798], [6.799, 0.782, 9.951], [3.52, 9.641, 9.73], [8.39, 4.291, 11.467], [5.397, 5.447, 10.83], [1.794, 1.887, 8.999], [10.222, 4.012, 13.18], [9.102, 10.183, 6.377], [2.8, 1.732, 5.041], [9.939, 0.973, 8.606], [10.238, 7.998, 23.159], [1.429, -0.022, 19.947], [8.465, 5.17, 19.862], [6.737, 2.75, 23.161], [1.415, 5.203, 19.888], [1.49, 4.043, 23.533], [3.238, 1.274, 21.771], [5.063, 0.04, 19.969], [10.236, 9.249, 21.575], [3.238, 2.748, 23.159], [4.613, 1.651, 17.26], [10.426, 9.053, 19.575], [8.595, 10.043, 19.919], [8.48, 6.192, 17.989], [8.488, 1.604, 23.585], [3.238, 6.525, 21.773], [6.739, 6.524, 21.773], [8.486, 9.293, 23.533], [8.488, 5.412, 22.06], [3.241, 0.426, 18.194], [10.239, 6.527, 21.769], [1.487, 1.602, 23.583], [1.446, 1.309, 18.262], [6.953, 0.081, 17.717], [1.425, 2.676, 19.741], [10.113, 3.713, 19.425], [3.238, 7.998, 23.16], [4.987, 1.602, 23.585], [1.755, 7.979, 19.403], [2.774, 2.813, 17.559], [10.237, 1.276, 21.772], [7.301, 9.382, 13.956], [4.497, 3.009, 15.767], [4.988, 6.852, 23.585], [1.288, 6.419, 18.169], [6.737, 9.248, 21.576], [10.237, 3.999, 21.579], [4.392, 5.546, 15.21], [6.688, 9.433, 19.414], [8.22, 1.725, 17.393], [6.739, 7.997, 23.16], [1.614, 6.324, 16.191], [8.347, 2.961, 15.738], [4.984, 4.043, 23.534], [8.484, 4.044, 23.535], [8.264, 2.666, 19.296], [6.738, 1.275, 21.773], [10.213, 2.301, 17.782], [8.49, 6.852, 23.585], [4.988, 0.162, 22.06], [5.004, 8.114, 19.587], [4.785, 2.677, 19.26], [3.237, 3.998, 21.575], [3.164, 3.887, 19.48], [6.498, 3.777, 19.391], [1.486, 0.163, 22.058], [4.971, 5.136, 19.923], [4.987, 5.413, 22.061], [4.987, 9.292, 23.533], [8.486, 0.164, 22.06], [6.737, 3.997, 21.577], [3.372, 8.557, 14.737], [3.388, 9.312, 19.401], [1.486, 9.293, 23.531], [9.985, 7.508, 18.391], [1.271, 3.951, 15.258], [3.238, 9.247, 21.576], [10.238, 2.748, 23.161], [2.95, 4.417, 16.083], [1.487, 5.413, 22.061], [1.486, 6.852, 23.585], [6.699, 5.087, 17.759], [7.012, 7.971, 12.372], [6.43, 2.657, 17.431], [3.499, 8.47, 17.413], [0.102, 10.106, 17.89], [1.226, 0.598, 15.915], [3.166, 5.316, 17.968], [8.467, 6.347, 15.969], [-0.07, 8.762, 15.459], [-0.112, 5.953, 14.729], [9.081, 10.907, 15.969], [6.445, 4.176, 15.639], [1.564, 9.45, 13.928], [7.284, 7.782, 18.325], [5.599, 8.037, 16.057], [5.062, 6.732, 17.938], [9.099, 6.931, 12.966], [7.708, 8.864, 15.886], [3.754, 6.71, 13.318], [10.245, 5.009, 17.883], [-0.118, 2.378, 14.792]]}, "notes_on_the_results": {"known_limit": "Where our DFT code holds a lanthanide's 4f shell in the core, it uses pslibrary's PAW files with an added f projector. That projector was set by agreement with VASP, so a repeat in VASP isn't wholly independent. "}, "run_times": ["melt and quench of 2 cells with the learned potential PET-MAD, 64 runs (164 atoms): 2,172 to 5,386 s each on 4 vCPUs (AMD EPYC, Intel Xeon).", "r²SCAN relaxation in our DFT code, 128 runs (164 atoms): 154 to 1,190 s each on 16 vCPUs (AMD EPYC, Intel Xeon).", "HSE06 single point in our DFT code, 4 runs (164 atoms): 457 to 624 s each on 16 vCPUs (AMD EPYC)."]}